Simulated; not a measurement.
{"formula": "CaBi2O4", "space_group": "C2/c", "property": "point defect", "of": {"defect": "Cl on O's site", "site": ["O", "8f", 0.1019, 0.062, 0.2844]}, "method": {"name": "r²SCAN supercell at one k-point, searched from several starting structures in PBEsol, corrected for its size, and set against HSE06's band edges", "program": "VASP 6.6.1, with our DFT code for the band edges and the permittivity, and pydefect 0.10.1 for the correction", "known_error": "Twenty donors' levels were 0.15 eV from measured ones on average, but the seven deeper than 0.1 eV were 0.4 off and the worst 1.4; formation energies were 0.5 eV off for Schottky and Frenkel pairs, nearly all in halides, and a like calculation of neutral oxygen vacancies was 0.8 eV off."}, "notes": ["Only the nearest neighbours are listed, so longer bonds may be left out. In such a compound of Bi, HSE06's gap may be too wide as well as too narrow, and the levels' depths err with it. The edges' error also passes into the formation energies of charged states, and of those with a shallow or localised carrier.", "The remaining notes are on the crystal's structure and ground state.", "With spin–orbit coupling a gap in r²SCAN is usually too narrow, so it needn't be nearer the real one than the gap without."], "caution": "Some of these results are doubtful; see the notes after them.", "values": {"host_band_gap_eV": 3.67, "stable_charges": [1, -1], "transition_levels": [{"charges": "+1/-1", "above_valence_band_eV": 3.03, "below_conduction_band_eV": 0.64}], "formation_energy_with_fermi_level_at_valence_band_top_eV": {"+1": -0.99, "0": 2.21, "-1": 5.07}, "formation_energy_with_fermi_level_in_mid_gap_eV": 0.84, "growth_for_these_energies": {"favours_the_defect": "most", "chemical_potentials_from_elements_at_0_K_eV": {"Cl": -2.33, "O": -2.14}, "in_equilibrium_with": ["elemental Bi", "solid Bi₂O₃ from the Materials Project", "solid CaBiO₂Cl from the Materials Project"]}, "capture_of_a_carrier": {"charge_before": -1, "captures": "hole", "zero_phonon_line_eV": 2.86, "relaxation_energy_eV": 0.97, "mean_phonon_energy_meV": 30, "huang_rhys_factor": null, "classical_barrier_to_nonradiative_capture_eV": 0.93, "emission_peak_if_radiative_eV": 1.9, "emission_width_at_300_K_eV": 0.55}}, "structure": {"cell": {"a": 16.814, "b": 11.64, "c": 12.342, "beta": 125.02}, "sites": [["Ca", "8f", 0.0469, 0.1007, 0.4188], ["Ca", "8f", 0.2066, 0.2129, 0.3365], ["Bi", "8f", 0.0624, 0.4065, 0.4395], ["Bi", "8f", 0.0844, 0.26, 0.9888], ["Bi", "8f", 0.1472, 0.0976, 0.7683], ["Bi", "8f", 0.1911, 0.4618, 0.7844], ["O", "8f", 0.004, 0.1069, 0.9242], ["O", "8f", 0.0597, 0.3657, 0.6054], ["O", "8f", 0.0644, 0.2834, 0.1392], ["O", "8f", 0.1019, 0.062, 0.2844], ["O", "8f", 0.1452, 0.2722, 0.4532], ["O", "8f", 0.1873, 0.0826, 0.6356], ["O", "8f", 0.2002, 0.4899, 0.6216], ["O", "8f", 0.2239, 0.1844, 0.1595]], "relaxed_in": "r²SCAN", "starting_structure": "a calculated one from the Materials Project"}, "ground_state": {"method": "r²SCAN", "program": "our DFT code", "energy_above_hull_meV_per_atom": 0, "magnetic_order": "none"}, "notes_on_the_results": {"notes": ["Charges from +1 to −1 were calculated, in a supercell of 56 atoms whose images lie 10.2 Å apart. There, at one mean-value k-point, away from Γ, VASP relaxed twelve defect structures with PBEsol, and then, with r²SCAN, the best at each charge that the defect held. A relaxation stops, often at its first step in the second functional, once it is predicted to gain under 4 meV more in the first or 8 meV in the second, and that gain is counted. One that runs out of steps may have up to 50 meV left. The size correction (after Kumagai and Oba) uses a static permittivity of 8 to 23 by axis. Of three sites it is on the one that is lowest at a charge of +1, by 0.09 and 0.96 eV in PBEsol. Its other charges were started only there, and on another site its levels may differ. Of the eight sites that O has, only three were calculated.", "Aligned by the mean electrostatic potential, HSE06's valence-band top lies 0.49 eV below r²SCAN's, and its conduction-band bottom 0.18 eV above r²SCAN's, whose gap is 2.99 eV with the supercell's settings. These values leave out spin–orbit coupling, which narrows the ground state's gap by 0.12 eV. Unless it is said below, a deep level stays put while those edges move, so its depth changes by that edge's shift.", "The level (+1/−1) takes more than one electron at once (negative U), and there the charge 0 lies 0.17 eV higher.", "At a charge of +1, it has 3 Ca at 2.66 to 2.87 Å, 1 Bi at 2.73 Å and 3 O at 3.06 to 3.20 Å, where O had 1 Bi at 2.06 Å, 3 Ca at 2.30 to 2.36 Å and 3 O at 2.89 to 3.02 Å, and lies 0.5 Å off the site, and one Bi atom has moved 0.9 Å away from the defect's site. At a charge of −1, it has 3 Ca at 2.65 to 2.87 Å, 1 Bi at 2.76 Å and 4 O at 2.99 to 3.22 Å, where O had 1 Bi at 2.06 Å, 3 Ca at 2.30 to 2.36 Å and 4 O at 2.89 to 3.02 Å, and lies 0.5 Å off the site, and one O atom has moved 1.3 Å towards the defect's site.", "At a charge of −1 the defect can capture a hole from the valence-band top, which frees 2.86 eV. The atoms then move, by 9.1 amu^½ Å in mass-weighted distance, and give 0.97 eV to phonons, so the emission peaks at 1.90 eV. Of that relaxation, 0.12 eV is the correction for the cell's size, mostly for the ions' polarisation beyond it. The motion and its forces are only those within the cell. By the forces that set off that motion, the phonons' mean energy is 30 meV, and so the Huang–Rhys factor is 33. That makes the band 0.40 eV wide at half its height in the cold, and 0.55 eV at 300 K. The two states' parabolas cross 0.93 eV up, which is the classical barrier to capture without light. Any error in HSE06's gap passes into these energies. This capture is at the level (0/−1), 2.86 eV above the valence-band top and 0.81 eV below the conduction-band bottom. That isn't among the levels above, since the state at a charge of 0 misses being stable by 0.17 eV where it comes nearest. In that state, with one unpaired electron and 47% of the atoms' spin on one Bi, it has 3 Ca at 2.64 to 2.84 Å, 1 Bi at 2.77 Å and 3 O at 3.04 to 3.17 Å, where O had 1 Bi at 2.06 Å, 3 Ca at 2.30 to 2.36 Å and 3 O at 2.89 to 3.02 Å, and lies 0.4 Å off the site, and one Bi atom has moved 0.8 Å away from the defect's site. Stiff modes rule the phonons' mean energy, and far softer ones the atoms' motion, so that Huang–Rhys factor can't be trusted. The hole is taken from its band's edge, though by this method it first traps itself in this crystal, by 0.61 eV, which would lower the zero-phonon line by as much. In our tests in GaN, this method's emission peaks were 0.15 to 0.9 eV too low.", "Cl₂ and O₂ are taken as no richer than at 1000 K and 1 bar, and all else is at 0 K. With the Fermi level less than 0.99 eV above the valence-band top its energy is below zero, so it would form until it had pushed the Fermi level back.", "The remaining notes are on the crystal's structure and ground state.", "Learned potentials relaxed some other structures of this formula and put them higher, and DFT didn't calculate them, so one may still be lower.", "The ground state's band edges weren't searched for again with spin–orbit coupling, so its gap with that may be too wide.", "Without spin–orbit coupling, a wide gap in r²SCAN of an oxide of Bi is typically within about 10% of the measured edge of absorption."]}, "run_times": {"this_property": ["Our DFT code, r²SCAN single point (56 atoms, 12 k-points): 10 s on 16 vCPUs (AMD EPYC).", "Our DFT code, HSE06 single point with band energies (56 atoms, 9 k-points, bands at 1 k-point): 4.9 min on 32 vCPUs (AMD EPYC).", "Our DFT code, r²SCAN single point with band energies (56 atoms, 3×3×3 k-mesh, bands at 4 k-points): 23 s on 16 vCPUs (AMD EPYC).", "Our DFT code, r²SCAN DFPT Γ-point phonons, permittivity and Born charges with their ground state (56 atoms, 12 k-points, further k-points of its own for the field's response): 6.2 min on 16 vCPUs (AMD EPYC).", "pydefect, finite-size charge corrections, 15 runs: 1 to 3 s each on 4 vCPUs, summing to 30 s.", "Its runs, timed or not, include those on the perfect crystal, and any on an element, but not those behind its hull of competing phases."]}}